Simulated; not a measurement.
{"formula": "La2AgGa3", "space_group": "P3m1", "property": "optical response and colour of a metal", "method": {"name": "r²SCAN", "program": "dft", "known_error": "In our tests on 21 metals, its reflectance near 633 nm missed the measured one by 4 percentage points in the median, but by 19 to 28 in copper, TiN and AuAl₂, and in an earlier test by 38 in VN."}, "notes": ["The spectrum is that of independent particles, without local fields or spin–orbit coupling. The free electrons' damping isn't calculated, but taken as 0.1 eV. The transitions between bands are smeared by 0.1 eV, and their lifetimes, which would smooth peaks and dips, are left out.", "A reflectance is a flat surface's at normal incidence, and the colour is that of its mirror reflection in daylight. They and ε are means over polarisations. The film is free-standing and has that mean ε, and the sunlight is AM1.5G. The sphere is far smaller than the wavelength, and a value for a range is a mean over photon energy.", "r²SCAN misplaces the f levels of La, so the transitions from or to them are unreliable.", "The lowest plasmon is taken as the first energy at which ε₁ rises through zero with an ε₂ under 2, or under 5 if that zero is sharp. The strongest peak of energy loss can lie far higher. Over 8 eV ε₁ often grazes zero, so the plasmon can be many eV wide, and another zero could have counted. Its energy hasn't been tested against measurement."], "values": {"unscreened_plasma_energy_of_free_electrons_eV": 1.6, "least_unscreened_plasma_energy_over_polarisations_eV": 1.19, "polarisation_of_plasmon_and_onset": "across c", "lowest_plasmon_eV": 12.49, "interband_onset_eV": null, "reflectance_percent": {"450 nm": 57, "550 nm": 57, "633 nm": 57, "650 nm": 57}, "permittivity_at_633_nm": {"ε1": 0.35, "ε2": 24}, "interband_ε2": {"0.5 eV": 29, "0.75 eV": 40, "1 eV": 37, "1.25 eV": 37, "1.5 eV": 28, "2 eV": 24, "3 eV": 10, "5 eV": 9.0}, "colour_CIELAB": {"L*": 80, "a*": 0, "b*": 0, "C*": 0}, "sunlight_absorbed_by_an_opaque_piece_percent": 43, "daylight_through_a_10_nm_film_percent": 20, "width_of_hyperbolic_range_eV": 0.0, "absorption_of_a_small_sphere_in_water_um2_per_um3": {"400 to 700 nm": 16, "700 to 1350 nm": 3.8}, "mean_interband_ε2_from_800_to_2500_nm": 36}, "structure": {"cell": {"a": 4.59, "c": 7.908}, "sites": [["La", "1a", 0, 0, 0], ["La", "1a", 0, 0, 0.4789], ["Ag", "1b", "1/3", "2/3", 0.222], ["Ga", "1b", "1/3", "2/3", 0.78], ["Ga", "1c", "2/3", "1/3", 0.2659], ["Ga", "1c", "2/3", "1/3", 0.6939]], "relaxed_in": "r²SCAN", "starting_structure": "a guess, made by putting other elements into another crystal's structure, and relaxing or resizing it with learned potentials"}, "ground_state": {"method": "r²SCAN", "program": "dft", "energy_above_hull_meV_per_atom": 56, "magnetic_order": "none"}, "notes_on_the_results": {"notes": ["The free electrons' plasma energy is 1.60 eV (1.8 across c and 1.2 along c). The plasmon is given for light polarised across c, where the crystal conducts best. That polarisation's ε₁ first rises through zero at 0.25 eV, but with an ε₂ of 40 that is too damped to count as a plasmon. The lowest zero that is sharp, or has little loss, is the plasmon at 12.49 eV.", "Up to 8 eV, the mean ε₂ of the transitions between bands has a local peak of 41 at 0.8 eV. For light polarised across c, the ε₂ of the transitions between bands is already over 1 at 0.3 eV, the lowest energy that is looked at, so no onset is given. A clear window, in which it stays under 1 just above the plasmon, is looked for only where the plasmon lies under 5 eV.", "At 633 nm, by axis, ε is 2.9 + 24i across c and −4.8 + 24i along c. Depending on the polarisation, it reflects 55% across c and 60% along c, a contrast of 5 points.", "The absorption of a small sphere of it in water has no strong, clear peak between 0.5 and 5 eV, but rises to 60 μm² per μm³ by 5 eV. The sphere's plasmon needs ε₁ near −3.5 and a small ε₂.", "From 1.32 eV to 2.27 eV, ε₁ is negative for one polarisation and positive for another, and that is the widest of several such stretches. But to count as hyperbolic it has to be larger in size than ε₂ in both, and no such range is 0.05 eV wide. Within that stretch it comes nearest at 1.64 eV, where ε is 13 + 29i across c and −8.0 + 28i along c."]}, "run_times": {"this_property": ["r²SCAN single point with independent-particle optics (6 atoms, 450 k-points, 106 bands, k·p interpolation between the k-points): 2.1 min on 4 vCPUs (Intel Xeon)."]}}